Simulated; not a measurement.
{"formula": "BiB3O6", "space_group": "C2", "property": "relaxed structure and ground state", "method": {"name": "vdW-DF3-opt2", "program": "VASP 6.6.1", "in_general": "The crystal is relaxed with density functional theory in VASP, a plane-wave PAW code, using vdW-DF3-opt2, a nonlocal van der Waals functional, with spin. DFT starts from a learned potential's guess (PET-MAD or PET-OMat) where that lies near the starting structure, and from the starting structure too where the guess goes far. A few collinear magnetic orders are tried wherever a moment survives, and the relaxation keeps the starting symmetry unless such an order lowers it. All this is at 0 K, for perfectly ordered crystals, without zero-point energy, spin–orbit coupling or a Hubbard U. VASP gives the energies, forces and stresses, and our own optimiser moves the atoms and the cell, with the stress corrected for the finite cutoff.", "caveats": ["Spin–orbit coupling, which is left out, may narrow this gap. In our tests on 266 insulators with bismuth, pooled over methods from PBE and r²SCAN to hybrids and G₀W₀, it took 0.45 eV off the gap in the median, and up to 1.7."]}, "values": {"volume_Å3_per_atom": 11.09, "density_g_per_cm3": 5.05, "formation_energy_eV_per_atom": -2.28, "band_gap_eV": 3.71, "least_direct_gap_eV": 4.1, "magnetic_order": "none"}, "structure": {"cell": {"a": 7.239, "b": 4.856, "c": 6.525, "beta": 104.72}, "sites": [["Bi", "2a", 0, 0, 0], ["B", "2b", 0, 0.6825, 0.5], ["B", "4c", 0.2487, 0.536, 0.3054], ["O", "4c", 0.0914, 0.8667, 0.6825], ["O", "4c", 0.1432, 0.5076, 0.4476], ["O", "4c", 0.2098, 0.6911, 0.1235]], "relaxed_in": "vdW-DF3-opt2", "starting_structure": "a measured one from the Crystallography Open Database", "before_relaxation": {"space_group": "C2", "cell": {"a": 7.116, "b": 4.993, "c": 6.508, "beta": 105.62}, "sites": [["Bi", "2a", 0, 0, 0], ["B", "2b", 0, 0.709, 0.5], ["B", "4c", 0.248, 0.556, 0.306], ["O", "4c", 0.092, 0.885, 0.684], ["O", "4c", 0.146, 0.541, 0.451], ["O", "4c", 0.208, 0.706, 0.124]]}}, "measured": ["Measured at an unlisted temperature: a = 7.116 Å, b = 4.993 Å, c = 6.508 Å and β = 105.62° (Acta Crystallographica C 40, 343, 1984; COD 2018871). The relaxed volume is 0.4% smaller. In the measured cell, the relaxed fractional coordinates put every atom within 0.10 Å of its measured place."], "notes_on_the_results": {"notes": ["Relaxed BiB₃O₆: space group C2, 10 atoms in the primitive cell, 11.09 Å³ per atom, 5.05 g/cm³", "Neighbours: Bi has 6 O (2 at 2.14, 2 at 2.42 and 2 at 2.60 Å, the nearest two 91° apart). B1 has 4 O (2 at 1.45 and 2 at 1.50 Å). B2 has 3 O (1 at 1.35, 1 at 1.37 and 1 at 1.41 Å). O1 has 2 B at 1.41 and 1.50 Å (126° apart) and 1 Bi at 2.42 Å. O2 has 2 B at 1.35 and 1.45 Å (132° apart). O3 has 1 B at 1.37 Å and 2 Bi at 2.14 and 2.60 Å.", "Formation energy: −2.280 eV per atom, from rhombohedral Bi (space group R-3m), α-rhombohedral B (space group R-3m) and O₂ molecules.", "Magnetism: no moments survive from a start with parallel spins.", "Band gap (vdW-DF3-opt2): 3.71 eV, indirect, from the zone-boundary point k = (1, 0, −0.5) to the zone-boundary point k = (0, 0, 0.5). The least direct gap is 4.10 eV, at the zone-boundary point k = (0, 0, 0.5). Spin–orbit coupling, which is left out, may narrow this gap. In our tests on 266 insulators with bismuth, pooled over methods from PBE and r²SCAN to hybrids and G₀W₀, it took 0.45 eV off the gap in the median, and up to 1.7. Here k is in the reciprocal axes of the conventional cell."]}, "run_times": {"this_calculation": ["VASP, vdW-DF3-opt2 single point, 2 runs (10 atoms): 29 s (48 k-points, spin-polarised, light settings) and 57 s (180 k-points) on 16 vCPUs (AMD EPYC).", "The learned potential PET-OMat, finite-difference Hessian to precondition DFT's relaxation (10 atoms): 14 s on 4 vCPUs (AMD EPYC).", "VASP, vdW-DF3-opt2 relaxation (10 atoms, 48 k-points, 4 steps): 75 s on 16 vCPUs (AMD EPYC).", "VASP, vdW-DF3-opt2 single point with band energies (10 atoms, 96 k-points, bands at 229 k-points): 79 s on 16 vCPUs (AMD EPYC).", "Together these used 65 vCPU-minutes."]}}